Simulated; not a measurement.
{"reaction": "Y(OMe)3 + H2O → Y(OH)(OMe)2 + MeOH", "what": "Exchange of OMe in trimethoxoyttrium with H2O, in the gas", "ligands": {"OMe": "methoxo", "OH": "hydroxo"}, "about": "Each species is calculated as one uncharged molecule in vacuum, in its lowest form found, whatever its form in a real solid, liquid or vapour. Molecules are chosen to fill series, and some have never been made.", "series": ["Exchange of OMe in M(OMe)3 with H2O, in the gas", "Exchange of X in YX3 with H2O, in the gas"], "method": {"program": "The DFT code, in Gaussian basis sets, with all electrons and scalar relativity (X2C).", "structures": "Shapes, conformers and spins were searched with the learned potential OrbMol-v2. The lowest few of each spin were then relaxed in PBE0-D3(BJ), which also gave the harmonic vibrations. That used x2c-TZVPPall on C and H, and the energies' basis on other atoms.", "energies": "Single points on those structures, each with a search for lower electronic states, in x2c-TZVPPall (quadruple zeta from K on) with added diffuse functions, and with no counterpoise correction. Open shells are unrestricted, and so is a singlet where that lowers it. Each species has the spin that is lowest in ωB97M-V, which is the main method. ωB97M(2) is a double hybrid.", "CCSD(T)": "On restricted Hartree–Fock orbitals, in x2c-TZVPPall, plus MP2's change on going to x2c-QZVPPall with added diffuse functions. Hf to Hg instead have cc-pwCVTZ-PP and cc-pwCVQZ-PP, with core potentials. The valence is correlated, with any shells just under it, and the rest is frozen. It isn't extrapolated to a complete basis.", "thermal_terms": "An ideal gas at 1 bar, of rigid rotors with PBE0-D3(BJ)'s unscaled harmonic vibrations. The entropy of modes under about 100 cm⁻¹ is damped by Grimme's formula. Only one conformer counts, so entropies and free energies of floppy molecules are rough. All the methods share these terms, and the spin–orbit shift.", "charges_and_bond_orders": "Intrinsic charges and spin populations come from the DFT code's own form of intrinsic atomic orbitals, and bond orders are Wiberg–Mayer indices in similar orbitals.", "spin_orbit_coupling": "Its shift is that of self-consistent two-component PBE0, in a triple-zeta basis with spin–orbit core potentials on heavy atoms. A light degenerate radical has its first-order lowering instead, and a free F, Cl or Br atom has its hydride's shift plus that lowering (an atom's from the DFT code's built-in PBE atom)."}, "check_against_measurements": "This reaction counts as unchecked, as the check had too few cases like it. On 30 measured exchange enthalpies (nearly all the mean, per ligand, of replacing all of a centre's halides, methyls or hydrides with HF or water), ωB97M-V is off by a mean of 5 kJ/mol (11%), and passes the marks that were set beforehand.", "check_of_the_search": "Of 139 random reactions that were searched again, with 2.5 times the effort and other random starts, 0 of 263 species and 2 of 32 saddles came out over 4 kJ/mol lower. The largest fall in a barrier was 41 kJ/mol (13%). The reaction enthalpies moved by a mean of 0.1 kJ/mol (0.04%). That leaves out 1 whose repeat hadn't ended.", "products_less_reactants": {"enthalpy_at_298_K_kJ_per_mol": {"ωB97M-V": 3.9, "PBE0-D3(BJ)": 6.6, "r²SCAN-D4": 6.2, "ωB97M(2)": 5.2, "CCSD(T)": 6.5}, "agreement": "The 5 values leave its sign open, as at least one is within 4 kJ/mol of zero. They span 3 kJ/mol.", "its_parts_kJ_per_mol": {"ωB97M-V electronic energy": 3.3, "spin–orbit shift": 0.0, "PBE0-D3(BJ) zero-point energy": 3.7, "heating to 298 K": -3.1}, "PBE0-D3(BJ)_entropy_at_298_K_J_per_mol_K": 20, "ωB97M-V_Gibbs_energy_at_1_bar_kJ_per_mol": {"298 K": -2, "500 K": -8, "700 K": -14}, "D3(BJ)_dispersion's_part_of_PBE0's_value_kJ_per_mol": 1.6}, "barrier": {"path": "One step, in the reactant's spin, in which one molecule of the co-reactant binds to the centre, and passes a hydrogen to the leaving ligand's donor atom. No other mechanism was searched, and one may be faster. Any complex of the two reactants isn't calculated here. Where a Lewis acid meets a base such as NH3 or H2O, the barrier from their complex can be higher by 100 kJ/mol or more.", "search": "It's the lowest found in 32 tries with the learned potential OrbMol-v2, refined in PBE0-D3(BJ). Only the potential's own saddle, which lies close by, was followed downhill to both sides.", "check_against_measurements": "This kind of step is unchecked, as the check had no such case. A check on 9 measured activation energies (of β-hydride elimination from alkyls of B, Al and Ga, and of the decay of SiH4, Si2H6 and GeH4) missed its marks, as only 5 gave a saddle in PBE0. With ωB97M-V added for such saddles, 9 of the same cases give one, and ωB97M-V is off by a mean of 10 kJ/mol (6.3%), and most on Si2H6, whose saddle lies under its products. Its changes between like molecules are 83% off, and too few are clear for a verdict.", "notes": ["The saddle lies below the separate reactants, which first bind to each other.", "In enthalpy the saddle lies below the separate products, so parting those takes more than this barrier."], "from_the_separate_reactants_to_the_saddle_without_tunnelling": {"enthalpy_at_298_K_kJ_per_mol": {"ωB97M-V": -75.6, "PBE0-D3(BJ)": -79.2, "r²SCAN-D4": -83.9, "ωB97M(2)": -75.0, "CCSD(T)": -77.4}, "agreement": "The 5 values agree on its sign. They span 9 kJ/mol, or 12% of ωB97M-V's.", "its_parts_kJ_per_mol": {"ωB97M-V electronic energy": -69.2, "spin–orbit shift": 0.0, "PBE0-D3(BJ) zero-point energy": -1.3, "heating to 298 K": -5.0}, "PBE0-D3(BJ)_entropy_at_298_K_J_per_mol_K": -140, "ωB97M-V_Gibbs_energy_at_1_bar_kJ_per_mol": {"298 K": -34, "500 K": -4, "700 K": 25}, "D3(BJ)_dispersion's_part_of_PBE0's_value_kJ_per_mol": -6.3}, "saddle_in_PBE0-D3(BJ)": {"imaginary_wavenumber_cm⁻¹": 802, "breaking": [{"bond": "O–H", "length_Å": 1.208, "order": 0.41}, {"bond": "Y–O", "length_Å": 2.232, "order": 0.44}], "forming": [{"bond": "O–H", "length_Å": 1.219, "order": 0.4}, {"bond": "Y–O", "length_Å": 2.268, "order": 0.42}], "moving_hydrogen's_intrinsic_charge_e": 0.38, "centre's_intrinsic_charge_e": 1.44, "atoms_Å": "Y 0.000 0.000 0.000; C -3.382 0.303 0.043; O -2.003 0.199 0.082; H -3.858 -0.686 0.016; H -3.720 0.854 -0.844; H -3.769 0.828 0.926; C 1.252 -0.519 -3.113; O 0.800 -0.336 -1.819; H 0.645 0.041 -3.836; H 1.214 -1.577 -3.404; H 2.292 -0.185 -3.225; C 1.292 2.376 2.262; O 1.173 1.278 1.404; H 0.679 2.253 3.161; H 0.968 3.289 1.755; H 2.333 2.518 2.573; O 1.024 -1.023 1.746; H 1.308 0.148 1.838; H 1.751 -1.631 1.867"}}, "rates": {"method": "Transition-state theory for this one path, with no tunnelling or recrossing, for a free precursor molecule in 100 Pa of the co-reactant. It's capped where the step or its reverse would outrun the collisions of hard spheres 5 Å across. Where the two bind by over about 90 kJ/mol, most of the precursor can be held as their complex, and reacts more slowly than this. It's the forward rate alone, in the high-pressure limit, so a small molecule at a reactor's pressure can be far slower, and a surface far faster. The rates aren't checked against measurements, and an error of 10 kJ/mol changes one 8-fold at 300 °C. The methods share their entropies, whose error can be tenfold too, and isn't in the spread.", "200 °C": "In every method it's at the cap that the reactants' meeting sets, 10^7.0 per s, so the energies don't limit it.", "300 °C": "In every method it's at the cap that the reactants' meeting sets, 10^6.9 per s, so the energies don't limit it.", "400 °C": "In every method it's at the cap that the reactants' meeting sets, 10^6.9 per s, so the energies don't limit it."}, "species": [{"species": "Y(OMe)3", "name": "trimethoxoyttrium", "formula": "C3H9O3Y", "spin": "singlet", "starts_relaxed": {"by the learned potential": 32, "by DFT, until clearly higher": 1}, "in_PBE0-D3(BJ)": {"bonds_to_the_centre": [{"ligand": "OMe", "count": 3, "distances_Å": {"Y–O": 2.024}, "bond_order": 0.88, "relaxed_force_constant_N_per_m": 293, "ligand's_intrinsic_charge_e": -0.48}], "angles_degrees": {"O–Y–O": [120]}, "centre's_charge_e": {"intrinsic": 1.44, "Bader": 2.24}, "dipole_moment_D": 0.01, "highest_filled_level_eV": -7.12, "orbital_gap_eV": 5.73, "zero_point_energy_kJ_per_mol": 321.5, "entropy_at_298_K_J_per_mol_K": 473, "strongest_harmonic_infrared_bands_[cm⁻¹,km/mol]": [[201, 104], [471, 345], [1194, 1306], [2980, 461], [3036, 342]], "atoms_Å": "Y 0.000 0.000 0.000; C -3.337 -0.596 0.352; O -1.983 -0.347 0.210; H -3.644 -1.484 -0.215; H -3.938 0.248 -0.010; H -3.607 -0.762 1.402; C 1.661 -1.205 -2.722; O 0.982 -0.712 -1.621; H 1.700 -0.466 -3.532; H 1.179 -2.106 -3.123; H 2.697 -1.468 -2.471; C 1.662 1.790 2.378; O 0.993 1.060 1.410; H 0.967 2.230 3.105; H 2.240 2.611 1.935; H 2.367 1.161 2.936"}}, {"species": "H2O", "name": "water", "formula": "H2O", "smiles": "O", "spin": "singlet"}, {"species": "Y(OH)(OMe)2", "name": "hydroxodimethoxoyttrium", "formula": "C2H7O3Y", "spin": "singlet", "starts_relaxed": {"by the learned potential": 32, "by DFT, until clearly higher": 1}, "in_PBE0-D3(BJ)": {"bonds_to_the_centre": [{"ligand": "OH", "count": 1, "distances_Å": {"Y–O": 2.028}, "bond_order": 0.9, "relaxed_force_constant_N_per_m": 295, "ligand's_intrinsic_charge_e": -0.5}, {"ligand": "OMe", "count": 2, "distances_Å": {"Y–O": 2.022}, "bond_order": 0.89, "relaxed_force_constant_N_per_m": 296, "ligand's_intrinsic_charge_e": -0.48}], "angles_degrees": {"O–Y–O": [119, 120]}, "centre's_charge_e": {"intrinsic": 1.45, "Bader": 2.26}, "dipole_moment_D": 0.24, "highest_filled_level_eV": -7.21, "orbital_gap_eV": 5.84, "zero_point_energy_kJ_per_mol": 246.8, "entropy_at_298_K_J_per_mol_K": 443, "strongest_harmonic_infrared_bands_[cm⁻¹,km/mol]": [[605, 233], [1194, 669], [1221, 190], [2981, 297], [3038, 227]], "atoms_Å": "Y 0.000 0.000 0.000; O 1.188 0.605 -1.527; H 1.742 0.892 -2.246; C 0.906 -2.655 1.931; O 0.531 -1.579 1.146; H 0.706 -2.467 2.993; H 1.977 -2.874 1.829; H 0.357 -3.563 1.651; C -2.900 1.645 0.698; O -1.722 0.980 0.405; H -3.682 1.414 -0.036; H -3.285 1.366 1.688; H -2.758 2.733 0.693"}}, {"species": "MeOH", "name": "methanol", "formula": "CH4O", "smiles": "CO", "spin": "singlet"}], "run_times": ["search over shapes, conformers and spins, with the learned potential OrbMol-v2, 4 runs (3 to 16 atoms): 13 to 73 s each on 4 vCPUs (AMD EPYC).", "PBE0-D3(BJ) relaxations and vibrations, in the DFT code, 2 runs (13 to 16 atoms): 85 to 116 s each on 8 vCPUs (AMD EPYC).", "single points in four functionals, with PBE0's charges and bond orders, in the DFT code, 3 runs (13 to 19 atoms): 61 to 157 s each on 8 vCPUs (AMD EPYC).", "PBE0-D3(BJ) relaxations and vibrations, in the DFT code, 2 runs (3 to 6 atoms): 7 to 16 s each on 4 vCPUs (AMD EPYC).", "single points in four functionals, with PBE0's charges and bond orders, in the DFT code, 2 runs (3 to 6 atoms): 13 to 20 s each on 4 vCPUs (AMD EPYC).", "PBE0 single points without and with spin–orbit coupling, in the DFT code, 4 runs (3 to 16 atoms): 3 to 14 s each on 4 vCPUs (AMD EPYC).", "CCSD(T) in a triple-zeta basis, and MP2 in a quadruple-zeta one, in the DFT code, 3 runs (13 to 19 atoms): 108 to 522 s each on 16 vCPUs (AMD EPYC).", "CCSD(T) in a triple-zeta basis, and MP2 in a quadruple-zeta one, in the DFT code, 2 runs (3 to 6 atoms): 3 to 5 s each on 4 vCPUs (AMD EPYC).", "search for the saddle point, with the learned potential OrbMol-v2 (19 atoms): 289 s on 4 vCPUs (AMD EPYC).", "PBE0-D3(BJ) saddle search and vibrations, in the DFT code (19 atoms): 207 s on 8 vCPUs (AMD EPYC).", "PBE0 single points without and with spin–orbit coupling, in the DFT code (19 atoms): 12 s on 8 vCPUs (AMD EPYC)."]}